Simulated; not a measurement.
{"formula": "C26H22Bi2Br6S4", "space_group": "P-1", "property": "refractive index and optical absorption", "method": {"name": "r²SCAN+rVV10 by independent particles, moved to HSE06's gap, without excitons, local fields, phonons or spin–orbit coupling", "program": "dft", "known_error": "In our tests on 54 crystals with direct gaps over 1.2 eV, it missed the refractive index measured below the gap by 3% on average, while Abbe numbers were about a quarter too high, and absorption near the edge was often only half the measured."}, "notes": ["Local fields would lower the index and the absorption most for light polarised perpendicular to its layers. In our tests on four layered semiconductors, that index less the one within the layers was 0.2 to 0.6 too high, so a large birefringence may be half the real one, and a small one many times too small or of the wrong sign. If p, d or f levels of Bi form a band edge, spin–orbit coupling mixes them, which can shrink the spread between polarisations.", "The onsets share the error of HSE06's gap. In our tests on 56 compounds of Tl, Pb or Bi, HSE06 without spin–orbit coupling missed the measured gap by 0.5 eV on average, and was usually too wide.", "Coordinates of k are in the reciprocal axes of the conventional cell.", "The remaining notes are on the crystal's structure and ground state.", "Without spin–orbit coupling, the gap in r²SCAN+rVV10 of a compound of Pb, Bi or Po can be far wider than the real one, as it is in PbTe and Bi₂Te₃.", "With spin–orbit coupling a gap in r²SCAN+rVV10 is usually too narrow, so it needn't be nearer the real one than the gap without."], "caution": "Some of these results are doubtful; see the notes after them.", "values": {"refractive_index_at_long_wavelengths": 2.14, "electronic_permittivity": 4.62, "refractive_index_at_589_nm": 2.35, "refractive_index_at_589_nm_by_polarisation": {"at 48° from b": 1.98, "at 32° from c": 2.15, "at 33° from a": 2.93}, "birefringence_at_long_wavelengths": 0.593, "birefringence_at_589_nm": 0.953, "abbe_number": 3.8, "onset_of_direct_absorption_at_1_per_μm_eV": 2.76, "onset_above_band_gap_eV": 0.02, "onset_of_direct_absorption_at_10_per_μm_eV": 2.77, "direct_absorption_at_589_nm_per_μm": 0, "efficiency_of_an_ideal_solar_cell_0.5_μm_thick_by_direct_absorption_percent": 7.7}, "structure": {"cell": {"a": 6.835, "b": 9.502, "c": 13.503, "alpha": 78.51, "beta": 89.01, "gamma": 71.33}, "sites": [["C", "2i", 0.0641, 0.4582, 0.1022], ["C", "2i", 0.1005, 0.0164, 0.1581], ["C", "2i", 0.0886, 0.5894, 0.9316], ["C", "2i", 0.1082, 0.1956, 0.7976], ["C", "2i", 0.1545, 0.5495, 0.0344], ["C", "2i", 0.1714, 0.308, 0.7339], ["C", "2i", 0.2054, 0.5241, 0.3726], ["C", "2i", 0.1936, 0.1393, 0.896], ["C", "2i", 0.3051, 0.6032, 0.0692], ["C", "2i", 0.3255, 0.3556, 0.7672], ["C", "2i", 0.3441, 0.1895, 0.9302], ["C", "2i", 0.4151, 0.2965, 0.8659], ["C", "2i", 0.4324, 0.6514, 0.0994], ["Bi", "2i", 0.2332, 1.0066, 0.5958], ["H", "2i", 0.0489, 0.902, 0.8715], ["H", "2i", 0.1137, 0.4266, 0.1816], ["H", "2i", 0.1626, 0.6553, 0.8783], ["H", "2i", 0.1883, 0.9641, 0.0993], ["H", "2i", 0.144, 0.0547, 0.946], ["H", "2i", 0.1904, 0.0718, 0.1929], ["H", "2i", 0.23, 0.4028, 0.3857], ["H", "2i", 0.2449, 0.5648, 0.2963], ["H", "2i", 0.2991, 0.548, 0.4274], ["H", "2i", 0.3727, 0.4422, 0.7175], ["H", "2i", 0.4078, 0.1469, 1.0075], ["S", "2i", 0.0709, 0.8691, 0.2566], ["S", "2i", 0.0653, 0.3785, 0.6083], ["Br", "2i", 0.0054, 0.8073, 0.6082], ["Br", "2i", 0.4569, 0.8295, 0.4587], ["Br", "2i", 0.4633, 0.8251, 0.7614]], "relaxed_in": "r²SCAN+rVV10", "starting_structure": "a measured one from the Crystallography Open Database"}, "ground_state": {"method": "r²SCAN+rVV10", "program": "dft", "energy_above_hull_meV_per_atom": 176, "magnetic_order": "none"}, "notes_on_the_results": {"notes": ["Every transition is moved up by 0.55 eV, which makes the least direct gap 2.76 eV, as in HSE06. The band gap in HSE06 is 2.74 eV, and without phonons nothing is absorbed between the two.", "The transition across r²SCAN+rVV10's least direct gap, at the zone-boundary point k = (0, 0.5, 0.5), is allowed: its Kane energy 2|p|²/m is 3.78 eV, as a mean over polarisations.", "Some polarisation reaches 1 per μm at 2.76 eV, and at 3.47 eV all of them do, a spread of 0.71 eV. The first polarisation lies at 24° from a and the last at 44° from c, 89° apart.", "Up to 10 eV, the mean ε₂, smoothed by 0.1 eV, has peaks of 7.8 at 2.9 eV, 1.6 at 3.7 eV, 5.2 at 5.9 eV and 2.5 at 7.7 eV.", "The mean indices, the absorption, its onsets and the efficiency are from n and k averaged over the three principal polarisations, whose permittivities are the eigenvalues of the complex tensor. The electronic permittivity is the mean of those eigenvalues in the static limit, and so needn't be the mean index squared.", "Sunlight (AM1.5G) offers 3.6 mA/cm² above the band gap of 2.74 eV, of which a film 500 nm thick on a mirror, with no reflection at its front, absorbs 3.4. With only the radiative loss of a perfect absorber with that gap, a film's efficiency would be 7.7%.", "Spin–orbit coupling, which is left out, narrows the least direct gap by 0.69 eV, and may move the onsets by as much. The absorption at 589 nm could then be much stronger. The Abbe number would be lower, with the edge so near to blue light. A solar cell's efficiency could be far from this one."]}, "run_times": {"this_property": ["HSE06 single point with band energies (60 atoms, 12 k-points, bands at 10 k-points): 62 s on 32 vCPUs (AMD EPYC).", "r²SCAN+rVV10 single point with independent-particle optics, 2 runs (60 atoms, 24 k-points): 40 s (1 k-point for the optics, 84 empty bands) and 22 min (175 empty bands, k·p interpolation between the k-points) on 16 vCPUs (AMD EPYC).", "Together these used 6.6 vCPU-hours."]}}